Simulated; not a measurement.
{"formula": "PtS4F", "space_group": "P-1", "property": "orbital make-up of the electronic states", "method": {"name": "r²SCAN+rVV10, with Löwdin's projections of the states", "program": "our DFT code", "known_error": "In our tests on 61 crystals, our DFT code and VASP agreed within 0.05 eV on a centre and 1 point on a share nine times in ten, but another choice of orbitals often changes a share by 10 to 60% of itself, and typically moves a centre by 0.1 eV, or by 0.3 for an early metal's d and 0.7 for a metal's p."}, "notes": ["Our DFT code projects the states on free atoms' orbitals, made orthogonal by Löwdin's method, and our own script averages over energy, so counts and shares are approximate.", "A shell's centre is the mean energy of the middle 80% of its filled states, over all its element's atoms, and its marks are the means around their 10% and 90% points. Its count includes its share of the bonds, so a formally empty shell has one too.", "What a shell has below the lowest energy that is counted, as in the 2s bands of N, O and F, is left out, so its count can be short.", "Energies are from the valence-band top, and states are counted down to −12 eV. A shell may have gaps between its marks, so its centre is a mean and needn't be a level. Weight in a distant band can pull a mark far out, and the centre too.", "The shares of the highest filled and the lowest empty state are means over any states that are degenerate with them. Those within 0.3 eV can differ, since a flatter band nearby can outweigh that state.", "The rest of the states lies in shells that aren't named, such as most elements' outer s, or in no orbital, as between the atoms. Most metals' empty p shells aren't projected on, so their neighbours' counts and shares take in part of that weight.", "These states are calculated without spin–orbit coupling, which would split Pt 5d.", "The remaining notes are on the crystal's structure and ground state.", "In our tests on compounds of Rh, Ir, Pd, Pt or Au with oxygen or a halogen, the gap in r²SCAN+rVV10 was typically 30 to 50% narrower than HSE06's, which may itself be too wide."], "values": {"filled_shells": {"Pt 5d": {"electrons_per_atom": 8.6, "centre_eV": -2.74, "lower_mark_eV": -6.0, "upper_mark_eV": -1.1}, "S 3p": {"electrons_per_atom": 3.8, "centre_eV": -3.96, "lower_mark_eV": -7.2, "upper_mark_eV": -0.9}, "F 2p": {"electrons_per_atom": 5.2, "centre_eV": -5.86, "lower_mark_eV": -8.0, "upper_mark_eV": -2.9}}, "shares_within_0.3_eV_of_the_valence_band_top_percent": {"S 3p": 64, "Pt 5d": 26, "F 2p": 1, "the rest": 8}, "shares_within_0.3_eV_of_the_conduction_band_bottom_percent": {"S 3p": 66, "Pt 5d": 15, "F 2p": 1, "the rest": 17}, "shares_of_the_highest_filled_state_percent": {"S 3p": 73, "Pt 5d": 21, "F 2p": 1, "the rest": 4}, "shares_of_the_lowest_empty_state_percent": {"S 3p": 57, "Pt 5d": 21, "F 2p": 2, "the rest": 20}}, "structure": {"cell": {"a": 5.409, "b": 5.529, "c": 9.307, "alpha": 106.23, "beta": 103.36, "gamma": 90.81}, "sites": [["Pt", "1a", 0, 0, 0], ["Pt", "1e", 0.5, 0.5, 0], ["S", "2i", 0.0752, 0.3518, 0.9261], ["S", "2i", 0.1735, 0.143, 0.5576], ["S", "2i", 0.3179, 0.1924, 0.3957], ["S", "2i", 0.3632, 0.851, 0.9258], ["F", "2i", 0.1702, 0.4228, 0.339]], "relaxed_in": "r²SCAN+rVV10", "starting_structure": "a calculated one from the Alexandria database"}, "ground_state": {"method": "r²SCAN+rVV10", "program": "our DFT code", "energy_above_hull_meV_per_atom": 142, "magnetic_order": "none"}, "run_times": {"this_property": ["Our DFT code, r²SCAN+rVV10 single point with density of states (12 atoms, 75 k-points, 847-point k-mesh for the density of states): 36 s on 16 vCPUs (AMD EPYC)."]}}